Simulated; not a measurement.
{"formula": "LuMnO3", "space_group": "Pnma", "property": "lattice thermal conductivity", "of": {"temperature_K": 300}, "method": {"name": "the phonons' Boltzmann equation with three-phonon, four-phonon and isotope scattering but none by spins, and wave-like tunnelling between branches, on forces from r²SCAN+U", "program": "The DFT code, phono3py 4.13 and FourPhonon 1.3, with our own scripts for the force constants", "known_error": "In our test of r²SCAN near 300 K on 44 crystals that are bonded in three dimensions, it lay typically 13% above single crystals' measured values and 50% above polycrystals', and one in ten was off by a factor of 2. None of those was a metal or a magnet, or held hydrogen."}, "notes": ["The crystal is taken as perfectly ordered, and any mixing of its elements on one kind of site, as in a solid solution, would usually lower the conductivity, and greatly if their masses differ widely.", "The conductivity is a mean over directions, for the perfect lattice as it is at 0 K, whether or not that survives to this temperature.", "The force constants were fitted to the forces in 70 randomly displaced supercells, with Born charges found by perturbation theory with PBEsol+U, on the crystal as relaxed in that, with a U of 3.9 eV on Mn.", "The forces are those of the ferromagnetic state that was calculated, at 0 K. Heat that the spins carry is left out, and so is their scattering of phonons. That scattering would lower the lattice's part, above all where the spins are disordered. In our test at 300 K, MnF₂, MnO and MnTe, and NiO and Fe₂O₃ with a U, came out at 0.7 to 1.4 times their measured conductivities, but Cr₂O₃ at 3.4 times.", "The strongest bonds set the cubic forces' share, which says little of a loosely held atom.", "The carriers' medians are weighted by the heat that each mode carries, and that of the free path needn't be the product of the other two. These medians follow whichever modes still carry the heat, so more scattering can raise them.", "Branches are counted from the lowest at each wavevector.", "The phonons' mesh has 315 wavevectors, and a listed mode's share of the heat is that of all its equivalent wavevectors together. The modes nearest Γ also stand for the longer waves that the mesh misses, so their shares, and those of the lowest frequencies, depend on the mesh.", "Tunnelling between branches is in the conductivity, and is left out of the shares of the heat and of the medians.", "The heat capacity and the diffusivity too are the vibrations' alone.", "Wavevectors q are in the reciprocal axes of the conventional cell.", "The remaining notes are on the crystal's structure and ground state.", "A real form can lie above another if it is made at high pressure or temperature. DFT can also misrank two forms, as r²SCAN puts rutile above anatase, and hcp Co above bcc.", "In our tests on oxides, the gap in r²SCAN with a U missed measured ones by 0.5 eV on average, and was about as often too wide as too narrow.", "r²SCAN+U can choose the wrong magnetic order, or give one to a crystal that really has none."], "values": {"conductivity_W_per_m_K": 4.4, "conductivity_by_axis_W_per_m_K": {"a": 3.9, "b": 4.7, "c": 4.6}, "isotopically_pure_conductivity_W_per_m_K": 4.4, "conductivity_in_100_nm_grains_W_per_m_K": 3.4, "conductivity_by_axis_within_one_100_nm_grain_W_per_m_K": {"a": 2.8, "b": 3.9, "c": 3.4}, "frequency_below_which_heat_is_carried_in_100_nm_grains_cm-1": {"50%": 81, "90%": 424}, "percent_of_heat_by_the_lowest_three_branches_in_100_nm_grains": 50, "lattice_thermal_diffusivity_mm2_per_s": 1.5, "isochoric_heat_capacity_MJ_per_m3_K": 2.96, "heat_carriers": {"median_free_path_nm": 18, "median_speed_km_per_s": 2.6, "median_lifetime_ps": 7.7, "percent_of_heat_capacity_that_carries_half_the_heat": 0.99}, "frequency_below_which_heat_is_carried_cm-1": {"50%": 63, "90%": 394}, "percent_of_heat_by_frequency_cm-1": {"0 to 50": 35, "50 to 100": 31, "100 to 150": 7, "150 to 200": 3, "200 to 250": 5, "250 to 300": 4, "300 to 350": 1, "350 to 400": 3, "400 to 450": 3, "450 to 500": 2, "over 500": 4}, "percent_of_heat_by_branch": {"1": 20, "2": 20, "3": 21, "4": 3, "5": 1, "6": 1, "7 to 60": 33}, "modes_that_carry_the_most_heat": [{"branch": 3, "at": "q = (0, 0, 1/9)", "equivalent_wavevectors": 2, "frequency_cm-1": 41, "speed_km_per_s": 5.6, "lifetime_ps": 36, "percent_of_heat": 5.1}, {"branch": 1, "at": "q = (1/7, 0, 1/9)", "equivalent_wavevectors": 4, "frequency_cm-1": 34, "speed_km_per_s": 3.0, "lifetime_ps": 53, "percent_of_heat": 4.4}, {"branch": 3, "at": "q = (1/7, 0, 0)", "equivalent_wavevectors": 2, "frequency_cm-1": 46, "speed_km_per_s": 5.4, "lifetime_ps": 27, "percent_of_heat": 4.3}, {"branch": 2, "at": "q = (1/7, 1/5, 1/9)", "equivalent_wavevectors": 8, "frequency_cm-1": 45, "speed_km_per_s": 2.9, "lifetime_ps": 18, "percent_of_heat": 2.6}, {"branch": 3, "at": "q = (0, 1/5, 0)", "equivalent_wavevectors": 2, "frequency_cm-1": 50, "speed_km_per_s": 5.0, "lifetime_ps": 15, "percent_of_heat": 2.5}, {"branch": 3, "at": "q = (0, 1/5, 1/9)", "equivalent_wavevectors": 4, "frequency_cm-1": 63, "speed_km_per_s": 4.8, "lifetime_ps": 10, "percent_of_heat": 2.3}, {"branch": 2, "at": "q = (1/7, 0, 0)", "equivalent_wavevectors": 2, "frequency_cm-1": 28, "speed_km_per_s": 3.3, "lifetime_ps": 35, "percent_of_heat": 2.2}, {"branch": 3, "at": "q = (1/7, 0, 1/9)", "equivalent_wavevectors": 4, "frequency_cm-1": 60, "speed_km_per_s": 5.0, "lifetime_ps": 9.6, "percent_of_heat": 2.2}], "heat_capacity_weighted_anharmonic_linewidth_percent_of_frequency": 2.2, "cubic_forces_at_classical_thermal_displacements_percent_of_harmonic": 15, "four_phonon_percent_of_heat_carrying_phonons_scattering": 10, "tunnelling_percent_of_conductivity": 10}, "structure": {"cell": {"a": 5.775, "b": 7.327, "c": 5.205}, "sites": [["Lu", "4c", 0.0849, 0.25, 0.4808], ["Mn", "4a", 0, 0, 0], ["O", "4c", 0.4536, 0.25, 0.6252], ["O", "8d", 0.1707, 0.5586, 0.6974]], "relaxed_in": "r²SCAN+U (U = 1.7 eV on Mn)", "starting_structure": "a calculated one from the Materials Project"}, "ground_state": {"method": "r²SCAN+U", "program": "dft", "energy_above_hull_meV_per_atom": 34, "magnetic_order": "ferromagnetic"}, "notes_on_the_results": {"notes": ["The conductivity would be 11% higher without four-phonon scattering, and unchanged in the relaxation-time approximation.", "Our own correction for the longest sound waves, which phono3py's mesh samples poorly, gives 13% of the conductivity.", "The grains' walls are taken to scatter every phonon. The conductivity in grains includes 0.46 W/(m K) of tunnelling, which was calculated again with the walls' scattering added to the modes' widths. The values by axis within one grain include tunnelling.", "Tunnelling isn't calculated again for the mean values without four-phonon scattering and with one isotope of each element, but is held at 0.45 W/(m K).", "By the fitted force constants, the lowest optical mode at Γ is 74 cm⁻¹, moving the atoms mostly along b, with 83% of its kinetic energy on Lu and 10% on Mn; and the lowest mode of the waves that double the cell, at q = (1/2, 1/2, 0), is 65 cm⁻¹, with 79% of its kinetic energy on Lu, 11% on Mn and 10% on O. A mode can be low because its atoms are heavy, so these shares needn't show which atom is held most loosely.", "A separate calculation of its harmonic spectrum, by frozen waves, found no imaginary mode at its own wavevectors.", "The remaining notes are on the crystal's structure and ground state.", "The crystal lies 34 meV per atom above another structure of this formula, a measured one (COD 2200582) in space group P6_3cm.", "The gap depends on the magnetic order: on the k-points of the final runs in r²SCAN+U, an order with opposed spins at +4.3 meV per Mn has a gap about 0.8 eV wider than the given order's."]}, "run_times": {"this_property": ["Drawing of randomly displaced supercells: 2 s on 4 vCPUs (Intel Xeon).", "r²SCAN+U single point, 74 runs (spin-polarised): from 35 s (60 atoms, 12 k-points) to 3.0 min (100 atoms, 18 k-points) on 16 vCPUs, summing to 93 min.", "PBEsol+U single point, 6 runs (20 atoms, spin-polarised): from 13 s (24 k-points, light settings) to 68 s (192 k-points) on 4 vCPUs, summing to 3.4 min.", "PBEsol+U search for the lowest filling of the orbitals, 2 runs (20 atoms, 18 k-points, spin-polarised, light settings): 20 to 27 s each on 4 vCPUs (AMD EPYC).", "PBEsol+U relaxation (20 atoms, 96 k-points, spin-polarised, 6 steps): 19 s on 16 vCPUs (AMD EPYC).", "PBEsol+U single point with band energies, 2 runs (20 atoms, 180 k-points, spin-polarised): 18 s (bands at 24 k-points) and 35 s (bands at 137 k-points) on 16 vCPUs (AMD EPYC).", "PBEsol+U DFPT permittivity and Born charges with their ground state (20 atoms, 180 k-points, further k-points of its own for the field's response, spin-polarised): 2.5 min on 16 vCPUs (AMD EPYC).", "phono3py and FourPhonon, phonon Boltzmann transport with three-phonon scattering and randomly sampled four-phonon processes, after a fit of force constants to given forces (20 atoms, 315 three-phonon q-points): 6.5 min on 16 vCPUs (AMD EPYC).", "Together these used 28 vCPU-hours."]}}